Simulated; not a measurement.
{"material": "amorphous N₅₅Si₃₀B₁₅ at 2.854 g/cm³", "nominal_atomic_percent": {"B": 15.0, "N": 55.0, "Si": 30.0}, "how_its_cells_were_made": "Learned potentials (NEPs) cooled 6 melts of about 100 atoms (starting temperature 5000 to 6100 K) at 11 to 200 K/ps, at the stated density. Of several coolings of each, the amorphous one of lowest energy was annealed by the learned potential PET-MAD. The amorphous ones were 6 from the NEP fitted to PBEsol. VASP, in r²SCAN+rVV10 without spin, then relaxed each glass's atoms at 0 K. Springs hindered gas molecules from forming while it was hot. The density is an input. So fast a quench leaves far more dangling bonds than a real film has, and the composition may really crystallise or unmix.", "cell": "Number 1 of 6. One cell's values scatter about the glass's.", "atoms_in_the_cell": {"B": 15, "N": 55, "Si": 30}, "structure": {"method": "A learned potential's quench, last relaxed in r²SCAN+rVV10 by our DFT code.", "cubic_cell_side_angstrom": 10.108, "positions_angstrom": {"B": [[7.66, 2.69, 5.4], [3.48, 3.32, 3.02], [5.71, 3.83, 4.4], [1.59, 2.43, 2.04], [5.65, 1.7, 0.95], [0.2, 7.33, 0.69], [3.84, 5.47, 1.54], [1.56, 8.48, 1.36], [2.48, 3.38, 7.9], [8.81, 0.28, 0.42], [4.61, 7.48, 2.78], [3.5, 8.19, 8.02], [6.82, 0.97, 7.57], [10.02, 4.55, 3.05], [5.35, 1.63, 3.5]], "N": [[0.42, 3.1, 2.67], [4.06, 8.6, 9.34], [5.49, 1.4, 7.59], [7.62, 6.12, 6.54], [6.9, 4.64, 8.46], [1.52, 2.35, 0.61], [6.24, 2.57, 10.04], [6.07, 1.44, 2.28], [6.23, 5.23, 4.09], [8.01, 0.63, 7.26], [8.5, 3.23, 6.42], [2.62, 4.29, 6.78], [9.75, 0.49, 9.38], [6.49, 7.29, 9.08], [8.05, 6.96, 2.73], [6.22, 3.07, 5.55], [7.36, 9.49, 3.22], [9.65, 8.05, 4.95], [2.38, 0.45, 8.8], [0.28, 8.07, 2.0], [3.24, 1.75, 6.07], [2.9, 6.87, 7.99], [6.83, 8.09, 5.5], [1.54, 7.6, 0.22], [8.67, 1.33, 1.48], [3.44, 4.08, 1.64], [2.24, 9.23, 4.35], [4.76, 8.18, 4.06], [4.8, 2.98, 3.68], [8.86, 8.3, 7.78], [2.65, 1.91, 2.87], [4.03, 6.08, 0.21], [8.05, 9.07, 0.48], [9.31, 6.63, 10.01], [4.52, 1.08, 0.28], [5.58, 7.86, 1.68], [5.06, 6.06, 6.64], [5.48, 0.7, 4.64], [8.91, 3.8, 0.05], [8.64, 4.32, 2.74], [3.46, 9.0, 6.77], [2.79, 4.15, 4.08], [3.53, 3.23, 8.91], [0.72, 10.08, 6.64], [6.5, 5.03, 1.21], [2.74, 6.67, 5.26], [0.72, 2.9, 5.4], [0.44, 0.54, 3.72], [1.18, 2.66, 8.03], [1.55, 4.98, 9.81], [9.76, 4.86, 7.75], [8.27, 1.96, 4.26], [0.61, 5.76, 3.43], [2.41, 9.61, 1.52], [3.61, 6.4, 2.65]], "Si": [[3.3, 5.87, 6.67], [1.09, 1.48, 9.31], [9.11, 3.05, 1.55], [3.36, 8.27, 5.15], [6.27, 6.1, 7.88], [8.17, 7.8, 9.33], [7.27, 5.38, 2.62], [8.13, 4.63, 7.28], [6.14, 9.21, 4.41], [0.62, 9.45, 5.0], [2.42, 3.2, 5.43], [7.64, 1.02, 2.86], [7.07, 4.08, 10.1], [7.28, 8.34, 1.97], [0.06, 3.37, 6.9], [5.02, 1.78, 5.93], [2.41, 5.77, 3.82], [4.88, 2.15, 9.06], [2.5, 6.42, 9.59], [2.11, 0.3, 3.08], [9.68, 7.23, 3.33], [9.43, 9.95, 7.76], [3.37, 9.97, 0.01], [6.23, 6.4, 5.37], [2.61, 3.67, 0.21], [8.39, 7.73, 6.19], [9.94, 5.05, 9.45], [10.01, 2.09, 4.14], [5.09, 7.44, 0.07], [2.47, 0.34, 7.05]]}}, "density": {"method": "It's an input.", "g_per_cm3": 2.85}, "pressure": {"method": "The static pressure at that density, in r²SCAN+rVV10 by our DFT code.", "known_error": "It was within 1.5 GPa of VASP's in 19 films. It depends on the quench, and isn't a prediction of a deposited film's stress.", "gpa": -3.9}, "thermal_conductivity": {"method": "Calculated by the harmonic theory of Allen and Feldman, in r²SCAN+rVV10 without spin, by our plane-wave PAW DFT code. That relaxed the cell's atoms again at its volume, to 0.003 eV/Å, and found its force constants by perturbation theory, at 500 eV and the k-point (¼, ¼, ¼). They were interpolated to 4×4×4 wavevectors, with the long-ranged forces of the Born charges. A mode's diffusivity sums its couplings to the others by the heat flux, and we gave that sum's delta function a Gaussian's standard deviation of 2 meV, which is four spacings of the lower half of the modes. The modes have Bose–Einstein statistics, and the structure is frozen at every temperature. Anharmonicity, the long free paths of sound waves, any electrons' heat and a film's interfaces are left out.", "known_error": "It failed its check, and can read far too low. For 17 films of silicon nitride, silicon and carbon at room temperature, it gave a median 0.7 of the measured value, and 0.4 to 1.0 for eight in ten. It told them apart no better than one constant does. Hydrogenated silicon came out at a third of the measured value, and a bulk diamond-like carbon at under a tenth. Three carbon films read 0.8 to 1.5 at room temperature, and 0.4 to 0.9 at 100 K.", "cautions": ["Some of these results are doubtful; see the notes after them."], "at_300_k_w_per_m_k": 1.47, "along_x_y_and_z_at_300_k_w_per_m_k": [1.37, 1.4, 1.65], "by_temperature_w_per_m_k": {"100 K": 0.501, "150 K": 0.84, "200 K": 1.11, "250 K": 1.32, "300 K": 1.47, "400 K": 1.69, "500 K": 1.82, "600 K": 1.91}, "notes_on_the_results": {"cautions": ["In this cell, halving or doubling the Gaussian changes the value at 100 K by 21%."]}}, "dielectric_response": {"method": "Perturbation theory in r²SCAN+rVV10 by our DFT code, on a shifted 2×2×2 mesh, with the ions' part from the harmonic modes at Γ. One soft mode can dominate that part in a cell.", "known_error": "These weren't checked against measurements, and defect levels in a quenched cell's gap can inflate them. In 16 cells the electronic constant was a median 7% above that of a method in VASP, and the static one 11%.", "electronic_dielectric_constant": 4.13, "static_dielectric_constant": 7.91, "mean_born_charges_e": {"B": 2.11, "N": -2.41, "Si": 3.35}}, "run_times": ["r²SCAN+rVV10 relaxation, perturbation theory with a field and Allen–Feldman sums in our DFT code (100 atoms): 522 s on 16 vCPUs (AMD EPYC)."]}